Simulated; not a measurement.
{"formula": "ZrPd2Bi", "space_group": "P4/mmm", "property": "orbital make-up of the electronic states", "method": {"name": "r²SCAN, with Löwdin's projections of the states", "program": "our DFT code", "known_error": "In our tests on 61 crystals, our DFT code and VASP agreed within 0.05 eV on a centre and 1 point on a share nine times in ten, but another choice of orbitals often changes a share by 10 to 60% of itself, and typically moves a centre by 0.1 eV, or by 0.3 for an early metal's d and 0.7 for a metal's p."}, "notes": ["Our DFT code projects the states on free atoms' orbitals, made orthogonal by Löwdin's method, and our own script averages over energy, so counts and shares are approximate.", "A shell's centre is the mean energy of the middle 80% of its filled states, over all its element's atoms, and its marks are the means around their 10% and 90% points. Its count includes its share of the bonds, so a formally empty shell has one too.", "Energies are from the Fermi level, and states are counted down to −12 eV, or −17 for Zr 4d, Bi 6s and Bi 6p. A shell may have gaps between its marks, so its centre is a mean and needn't be a level. Weight in a distant band can pull a mark far out, and the centre too.", "Densities of states are of both spins, and are converged to about 5%, except beside narrow peaks and in dips. Those at the Fermi level are averaged over about 0.1 eV, so beside a steep edge they take in its tail.", "The rest of the states lies in shells that aren't named, such as most elements' outer s, or in no orbital, as between the atoms. Most metals' empty p shells aren't projected on, so their neighbours' counts and shares take in part of that weight.", "These states are calculated without spin–orbit coupling, which would split Bi 6p."], "structure": {"cell": {"a": 3.576, "c": 6.195}, "sites": [["Zr", "1a", 0, 0, 0], ["Pd", "2h", 0.5, 0.5, 0.2186], ["Bi", "1b", 0, 0, 0.5]], "relaxed_in": "r²SCAN", "starting_structure": "a calculated one from the Alexandria database"}, "values": {"filled_shells": {"Zr 4d": {"electrons_per_atom": 2.8, "centre_eV": -2.99, "lower_mark_eV": -5.1, "upper_mark_eV": -0.7}, "Pd 4d": {"electrons_per_atom": 9.3, "centre_eV": -3.59, "lower_mark_eV": -4.9, "upper_mark_eV": -2.2}, "Bi 6s": {"electrons_per_atom": 1.8, "centre_eV": -11.14, "lower_mark_eV": -12.6, "upper_mark_eV": -3.8}, "Bi 6p": {"electrons_per_atom": 3.3, "centre_eV": -3.57, "lower_mark_eV": -5.9, "upper_mark_eV": -0.9}}, "states_at_the_fermi_level_per_eV_per_atom": 0.34, "mean_states_per_eV_per_atom_in_ranges_from_the_fermi_level": {"−1.5 to 0 eV": 0.48, "−0.3 to 0 eV": 0.27, "0 to 0.3 eV": 0.48, "0 to 1.5 eV": 0.72}, "shares_at_the_fermi_level_percent": {"Zr 4d": 44, "Bi 6p": 21, "Pd 4d": 21, "Bi 6s": 2, "the rest": 12}, "states_at_the_fermi_level_per_eV_per_atom_of_its_element": {"Zr 4d": 0.61, "Pd 4d": 0.14, "Bi 6s": 0.029, "Bi 6p": 0.29}}, "ground_state": {"method": "r²SCAN", "program": "our DFT code", "energy_above_hull_meV_per_atom": 104, "magnetic_order": "none"}, "notes_on_the_results": {"notes": ["Within 1.5 eV of the Fermi level the density of states, per eV and atom and averaged over about 0.1 eV, is highest (1.14) at +0.85 eV. Within 1.5 eV of the Fermi level it is lowest (0.23) at −0.45 eV."]}, "run_times": {"this_property": ["Our DFT code, r²SCAN single point with density of states (4 atoms, 600 k-points, 3,564-point k-mesh for the density of states): 23 s on 4 vCPUs (AMD EPYC)."]}}